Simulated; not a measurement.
{"material": "amorphous Al₅₃Zr₄₇ oxide", "nominal_atomic_percent": {"Al": 19.38, "O": 63.44, "Zr": 17.18}, "how_its_cells_were_made": "The learned potential PET-MAD-S 1.6 cooled 6 melts of about 101 atoms (starting temperature 3000 to 3900 K) at 66 to 86 K/ps, with its pressure corrected to DFT's, to 45% of their starting temperature, and then to 300 K in a few ps. VASP, in r²SCAN+rVV10 without spin, then relaxed each glass's atoms and volume at 0 K. Springs kept the hot anions from pairing. So fast a quench leaves more disorder than a real glass has, and the composition may really crystallise or unmix.", "cell": "Number 3 of 6. One cell's values scatter about the glass's.", "atoms_in_the_cell": {"Al": 20, "O": 66, "Zr": 18}, "structure": {"method": "A learned potential's quench, last relaxed in r²SCAN+rVV10 by our DFT code.", "cubic_cell_side_angstrom": 10.478, "positions_angstrom": {"Al": [[4.9, 7.82, 6.92], [1.29, 9.8, 3.66], [3.11, 8.44, 1.22], [6.35, 6.5, 4.83], [1.13, 10.29, 8.31], [6.47, 9.41, 4.49], [1.35, 4.75, 8.73], [2.78, 7.02, 9.41], [8.11, 2.75, 1.0], [8.24, 1.09, 6.4], [4.4, 4.63, 10.32], [8.48, 0.12, 8.94], [10.2, 2.42, 8.7], [0.94, 6.42, 1.64], [3.67, 10.4, 5.54], [1.75, 7.39, 6.91], [3.52, 7.54, 4.06], [5.6, 6.84, 1.96], [7.43, 4.79, 10.01], [6.5, 7.18, 9.58]], "O": [[10.08, 7.63, 1.35], [6.85, 3.08, 10.22], [6.2, 7.95, 0.65], [5.55, 6.19, 6.5], [5.79, 5.56, 9.72], [2.19, 7.05, 0.63], [6.99, 6.53, 3.05], [6.71, 0.3, 9.36], [8.97, 7.1, 7.73], [2.21, 4.09, 7.11], [0.94, 1.6, 7.42], [4.58, 5.92, 4.08], [4.81, 1.3, 8.03], [5.14, 0.17, 4.58], [7.96, 4.53, 1.36], [5.26, 8.11, 5.02], [3.39, 7.21, 7.72], [0.22, 6.66, 6.1], [4.62, 2.28, 2.66], [2.96, 1.49, 5.98], [2.65, 6.66, 5.5], [0.96, 1.06, 3.95], [2.74, 9.26, 4.52], [10.13, 4.18, 5.07], [0.99, 9.06, 7.01], [7.02, 9.21, 2.8], [5.94, 8.26, 8.33], [7.77, 8.15, 5.07], [3.01, 5.24, 9.49], [2.34, 4.08, 4.49], [7.66, 0.33, 4.76], [2.59, 3.56, 1.66], [1.33, 1.37, 1.02], [9.47, 2.79, 10.33], [10.33, 8.93, 4.39], [0.33, 5.37, 10.45], [8.62, 9.49, 10.38], [1.94, 6.89, 3.12], [1.88, 9.52, 1.94], [9.61, 1.7, 5.51], [4.73, 5.28, 1.51], [7.66, 5.26, 5.19], [4.28, 7.97, 2.45], [10.24, 4.12, 7.94], [4.9, 3.6, 4.91], [7.65, 2.88, 3.78], [0.75, 8.87, 9.61], [6.75, 2.07, 6.33], [10.26, 0.6, 9.28], [9.57, 6.49, 3.77], [8.61, 9.96, 7.25], [8.09, 6.47, 9.98], [2.68, 0.42, 9.03], [4.12, 2.85, 10.11], [1.17, 6.59, 8.46], [4.71, 3.72, 7.67], [0.37, 4.94, 2.48], [8.49, 1.8, 8.09], [4.19, 9.5, 6.96], [7.6, 1.22, 1.74], [9.62, 2.8, 2.35], [1.42, 3.07, 9.46], [4.76, 0.13, 0.66], [3.68, 8.5, 10.0], [9.65, 10.1, 2.38], [7.6, 4.45, 8.16]], "Zr": [[8.91, 5.17, 6.82], [1.08, 2.44, 5.53], [0.98, 5.69, 4.48], [9.16, 1.26, 3.54], [3.99, 4.91, 6.2], [0.62, 3.44, 1.0], [8.84, 8.15, 3.02], [9.48, 8.43, 6.22], [6.37, 2.59, 8.29], [9.98, 7.16, 9.69], [3.05, 2.34, 8.09], [0.22, 10.11, 0.66], [6.76, 10.05, 0.94], [3.41, 1.67, 1.06], [3.9, 4.17, 3.1], [8.63, 4.69, 3.33], [4.71, 9.99, 8.93], [5.99, 2.03, 4.42]]}}, "density": {"method": "The volume that VASP's r²SCAN+rVV10 gave after the learned potential's quench.", "known_error": "It was 4% from the measured density (root mean square) in 45 oxide glasses and dense films.", "g_per_cm3": 4.67}, "thermal_conductivity": {"method": "Calculated by the harmonic theory of Allen and Feldman, in r²SCAN+rVV10 without spin, by our plane-wave PAW DFT code. That relaxed the cell's atoms again at its volume, to 0.003 eV/Å, and found its force constants by perturbation theory, at 500 eV and Γ. They were interpolated to 4×4×4 wavevectors, with the long-ranged forces of the Born charges. A mode's diffusivity sums its couplings to the others by the heat flux, and we gave that sum's delta function a Gaussian's standard deviation of 1.3 meV, which is four spacings of the lower half of the modes. The modes have Bose–Einstein statistics, and the structure is frozen at every temperature. Anharmonicity, the long free paths of sound waves, any electrons' heat and a film's interfaces are left out.", "known_error": "It usually reads low, and it failed its check on films. For about 55 bulk oxide glasses at room temperature, it gave a median 0.8 of the measured value, and 0.65 to 1.1 for eight in ten. About a quarter of those were measured as diffusivities, which we multiplied by our own heat capacities. For 19 oxide and nitride films the median was 0.8 too, but that range was 0.5 to 1.6, and it predicted the changes between one laboratory's films no better than assuming none. In–Zn and In–Ga–Zn oxides read 0.45 to 0.75, and no oxide of Hf or Zr could be checked. Other temperatures are nearly unchecked, and the cold values can be much lower still, as Si₃N₄'s was at 100 K.", "at_300_k_w_per_m_k": 1.26, "along_x_y_and_z_at_300_k_w_per_m_k": [1.19, 1.29, 1.3], "by_temperature_w_per_m_k": {"100 K": 0.516, "150 K": 0.787, "200 K": 0.995, "250 K": 1.15, "300 K": 1.26, "400 K": 1.4, "500 K": 1.47, "600 K": 1.52}}, "dielectric_response": {"method": "Perturbation theory in r²SCAN+rVV10 by our DFT code, on a shifted 2×2×2 mesh, with the ions' part from the harmonic modes at Γ. One soft mode can dominate that part in a cell.", "known_error": "These weren't themselves checked against measurements. In 356 oxide cells both constants were a median 2% above those of a method in VASP, whose static constant erred by about 25% against measured oxides. That one was 1.6 to 1.8 times too high for five of nine films with much La or Zr, and only 0.4 to 0.6 of the four highest measured constants, those of Nb₂O₅, SrTa₂O₆, LaLuO₃ and a bismuth borate.", "electronic_dielectric_constant": 3.97, "static_dielectric_constant": 17.1, "mean_born_charges_e": {"Al": 3.02, "O": -2.27, "Zr": 4.95}}, "run_times": ["r²SCAN+rVV10 relaxation, perturbation theory with a field and Allen–Feldman sums in our DFT code (104 atoms): 481 s on 16 vCPUs (AMD EPYC)."]}